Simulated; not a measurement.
{"formula": "Zr2CN", "space_group": "P4/mmm", "property": "Raman spectrum", "method": {"name": "harmonic modes at Γ, from force constants by perturbation theory in r²SCAN", "program": "The DFT code, with our own scripts for the modes and their symmetries", "known_error": "In our tests on 8 metals, half of 23 measured Raman lines were met within 2.1%, but three were 13 to 15% off."}, "notes": ["The k-points can move a metal's low modes far: in our tests a denser mesh raised one by half in one metal, and made a large imaginary one real in another."], "caution": "The crystal's structure or ground state is in some doubt; see the notes after the results.", "structure": {"cell": {"a": 3.289, "c": 4.642}, "sites": [["Zr", "1a", 0, 0, 0], ["Zr", "1d", 0.5, 0.5, 0.5], ["C", "1b", 0, 0, 0.5], ["N", "1c", 0.5, 0.5, 0]], "relaxed_in": "r²SCAN", "starting_structure": "a calculated one from the Open Quantum Materials Database"}, "values": {"lines_allowed_by_symmetry": 0, "strongest_line_cm-1": null, "strongest_line_percent_of_area": null, "strongest_line_efficiency_1e-9_per_cm_per_sr": 0, "total_efficiency_1e-9_per_cm_per_sr": 0, "lines": [], "optical_modes_by_where_symmetry_allows_them": {"infrared": "3A2u + 3Eu"}}, "ground_state": {"method": "r²SCAN", "program": "dft", "energy_above_hull_meV_per_atom": 9, "magnetic_order": "none"}, "notes_on_the_results": {"notes": ["There is no first-order Raman line. Weaker scattering by pairs of phonons isn't calculated.", "A separate calculation of its harmonic spectrum, by frozen waves, found no imaginary mode at its own wavevectors.", "The remaining notes are on the crystal's structure and ground state.", "The crystal lies 9 meV per atom above another structure of this formula, one from our own calculations in space group I4_1/amd."]}, "run_times": {"this_property": ["r²SCAN DFPT Γ-point phonons with their ground state (4 atoms, 3,920 k-points): 81 s on 16 vCPUs (AMD EPYC)."]}}